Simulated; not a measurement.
{"series": "Core levels of the products of the adsorption of fluorinating gases on bare Si(100), with buckled dimers (p(2×2))", "what_changes": "the gas", "about": "These values are gathered from the members' own records, and the series may have further members that aren't given here. A pair of members is compared in the methods that have both. The methods disagree on it if two put it in opposite orders, each by more than any stated margin, and it's otherwise too close to tell if one is within that margin. Signs are counted likewise. A percentage is null where the mean size is within the margin. Agreement between methods doesn't show that they're right.", "quantities": [{"quantity": "F 1s binding energy from the clean face's vacuum level, in eV", "methods_and_checks": ["Plane-wave PAW DFT in VASP 6.6.1, as the difference of total energies with and without a core hole, corrected on a surface for the hole's periodic images. Each functional takes the same structure, which r²SCAN+rVV10 in our DFT code relaxed, mostly from a learned potential's proposal. Each element's binding energies are tied to one measured line, so the functionals' agreement on their size shows little, and it's their changes between members that test them. The runs have a frozen core, and on our test molecules r²SCAN's 2p shifts of Al, Si, P and S were on average 6 to 7% larger than all-electron PySCF's, by up to 0.6 eV, and some metals' were off by as large a share or more. A small shift whose initial- and final-state parts nearly cancel can be off by a larger one. A member with unlike atoms of an element gives the sort that its note names. Unless the quantity names an element, that atom can be of another element from one member to the next, as the one that binds comes first. Outside metals each face has its own zero, its vacuum level, so a change of binding energy between faces includes that of their potentials, and spectra wouldn't show it as it stands. Members can differ in their site and coverage, and their own records have the known errors."], "members": [{"member": "HF", "note": "1s of F, bonded to Si of the surface", "r²SCAN": 690.64, "HSE06": 690.53, "PBEsol": 690.55}, {"member": "F2", "note": "1s of F, bonded to Si of the surface", "r²SCAN": 690.42, "HSE06": 690.29, "PBEsol": 690.35}, {"member": "NF3", "note": "1s of F, bonded to Si of the surface; the mean of 1 at 690.48 and 2 at 691.30 in r²SCAN", "r²SCAN": 691.03, "HSE06": 690.9, "PBEsol": 690.92}, {"member": "SF4", "note": "1s of F, bonded to Si of the surface; its own record has a doubt; its sort is unchecked against measurements", "r²SCAN": 690.39, "HSE06": 690.26, "PBEsol": 690.32}, {"member": "SF6", "note": "1s of F, bonded to Si of the surface; its sort is unchecked against measurements", "r²SCAN": 690.5, "HSE06": 690.37, "PBEsol": 690.42}, {"member": "ClF3", "note": "1s of F, bonded to Si of the surface", "r²SCAN": 690.52, "HSE06": 690.4, "PBEsol": 690.43}, {"member": "XeF2", "note": "1s of F, bonded to Si of the surface; its sort is unchecked against measurements", "r²SCAN": 690.45, "HSE06": 690.32, "PBEsol": 690.37}], "agreement": {"margin": 0.1, "all methods": {"on_each_member's_sign": {"agree": 7, "disagree": 0}, "on_each_pair's_order": {"agree": 12, "disagree": 0, "too_close_to_tell": 9}}, "HSE06 against r²SCAN": {"on_each_member's_sign": {"agree": 7, "disagree": 0}, "on_each_pair's_order": {"agree": 13, "disagree": 0, "too_close_to_tell": 8}, "mean_difference": -0.126, "mean_absolute_difference_as_percent_of_the_mean_size": 0.0, "mean_absolute_difference_in_changes_between_members_as_percent_of_their_mean_size": 3.3}, "PBEsol against r²SCAN": {"on_each_member's_sign": {"agree": 7, "disagree": 0}, "on_each_pair's_order": {"agree": 12, "disagree": 0, "too_close_to_tell": 9}, "mean_difference": -0.0843, "mean_absolute_difference_as_percent_of_the_mean_size": 0.0, "mean_absolute_difference_in_changes_between_members_as_percent_of_their_mean_size": 7.0}}}, {"quantity": "shift of the named atom's line from the free molecule's, in eV", "methods_and_checks": ["Plane-wave PAW DFT in VASP 6.6.1, as the difference of total energies with and without a core hole, corrected on a surface for the hole's periodic images. Each functional takes the same structure, which r²SCAN+rVV10 in our DFT code relaxed, mostly from a learned potential's proposal. Each element's binding energies are tied to one measured line, so the functionals' agreement on their size shows little, and it's their changes between members that test them. The runs have a frozen core, and on our test molecules r²SCAN's 2p shifts of Al, Si, P and S were on average 6 to 7% larger than all-electron PySCF's, by up to 0.6 eV, and some metals' were off by as large a share or more. A small shift whose initial- and final-state parts nearly cancel can be off by a larger one. A member with unlike atoms of an element gives the sort that its note names. Unless the quantity names an element, that atom can be of another element from one member to the next, as the one that binds comes first. Outside metals each face has its own zero, its vacuum level, so a change of binding energy between faces includes that of their potentials, and spectra wouldn't show it as it stands. Members can differ in their site and coverage, and their own records have the known errors."], "members": [{"member": "HF", "note": "1s of F, bonded to Si of the surface; counted from free HF's F bonded to H", "r²SCAN": -3.67, "HSE06": -3.78, "PBEsol": -3.76}, {"member": "F2", "note": "1s of F, bonded to Si of the surface; counted from free F2's F bonded to F", "r²SCAN": -6.33, "HSE06": -6.44, "PBEsol": -6.49}, {"member": "NF3", "note": "1s of F, bonded to Si of the surface; the mean of 1 at -4.31 and 2 at -3.50 in r²SCAN; counted from free NF3's F bonded to N", "r²SCAN": -3.77, "HSE06": -3.95, "PBEsol": -3.86}, {"member": "SF4", "note": "2p3/2 of S in FS, bonded to F, and to Si of the surface; counted from free SF4's S bonded to 4 F; its own record has a doubt; its sort is unchecked against measurements. Its energy was slow to settle, probably as electrons drifted into a level that the hole pulls down, so every functional's value may include some or all of that transfer.", "r²SCAN": -9.29, "HSE06": -9.55, "PBEsol": -9.03}, {"member": "SF6", "note": "2p3/2 of S in F3S, bonded to 3 F, and to Si of the surface; counted from free SF6's S bonded to 6 F; its own record has a doubt; its sort is unchecked against measurements. Its energy was slow to settle, probably as electrons drifted into a level that the hole pulls down, so every functional's value may include some or all of that transfer.", "r²SCAN": -8.63, "HSE06": -8.62, "PBEsol": -8.34}, {"member": "ClF3", "note": "2p3/2 of Cl, bonded to Si of the surface; counted from free ClF3's Cl bonded to 3 F", "r²SCAN": -8.82, "HSE06": -9.23, "PBEsol": -8.68}, {"member": "XeF2", "note": "1s of F, bonded to Si of the surface; counted from free XeF2's F bonded to Xe; its sort is unchecked against measurements", "r²SCAN": -0.9, "HSE06": -0.9, "PBEsol": -1.09}], "agreement": {"margin": 0.1, "all methods": {"on_each_member's_sign": {"agree": 7, "disagree": 0}, "on_each_pair's_order": {"agree": 20, "disagree": 0, "too_close_to_tell": 1}}, "HSE06 against r²SCAN": {"on_each_member's_sign": {"agree": 7, "disagree": 0}, "on_each_pair's_order": {"agree": 20, "disagree": 0, "too_close_to_tell": 1}, "mean_difference": -0.151, "mean_absolute_difference_as_percent_of_the_mean_size": 2.6, "mean_absolute_difference_in_changes_between_members_as_percent_of_their_mean_size": 4.6}, "PBEsol against r²SCAN": {"on_each_member's_sign": {"agree": 7, "disagree": 0}, "on_each_pair's_order": {"agree": 20, "disagree": 0, "too_close_to_tell": 1}, "mean_difference": 0.0229, "mean_absolute_difference_as_percent_of_the_mean_size": 2.9, "mean_absolute_difference_in_changes_between_members_as_percent_of_their_mean_size": 6.2}}}, {"quantity": "shift from the substrate's own line, of a surface atom that the species has changed, in eV", "methods_and_checks": ["Plane-wave PAW DFT in VASP 6.6.1, as the difference of total energies with and without a core hole, corrected on a surface for the hole's periodic images. Each functional takes the same structure, which r²SCAN+rVV10 in our DFT code relaxed, mostly from a learned potential's proposal. Each element's binding energies are tied to one measured line, so the functionals' agreement on their size shows little, and it's their changes between members that test them. The runs have a frozen core, and on our test molecules r²SCAN's 2p shifts of Al, Si, P and S were on average 6 to 7% larger than all-electron PySCF's, by up to 0.6 eV, and some metals' were off by as large a share or more. A small shift whose initial- and final-state parts nearly cancel can be off by a larger one. A member with unlike atoms of an element gives the sort that its note names. Unless the quantity names an element, that atom can be of another element from one member to the next, as the one that binds comes first. Outside metals each face has its own zero, its vacuum level, so a change of binding energy between faces includes that of their potentials, and spectra wouldn't show it as it stands. Members can differ in their site and coverage, and their own records have the known errors."], "members": [{"member": "HF", "note": "2p3/2 of surface Si bonded to 3 Si, and to F of the species", "r²SCAN": 1.3, "HSE06": 1.32, "PBEsol": 1.18}, {"member": "F2", "note": "2p3/2 of surface Si bonded to 3 Si, and to F of the species", "r²SCAN": 1.01, "HSE06": 1.02, "PBEsol": 0.91}, {"member": "NF3", "note": "2p3/2 of surface Si bonded to Si, and to 2 F and N of the species", "r²SCAN": 2.77, "HSE06": 2.75, "PBEsol": 2.47}, {"member": "SF4", "note": "2p3/2 of surface Si bonded to 3 Si, and to F of the species; its own record has a doubt; its sort is unchecked against measurements", "r²SCAN": 1.01, "HSE06": 1.03, "PBEsol": 0.91}, {"member": "SF6", "note": "2p3/2 of surface Si bonded to 3 Si, and to F of the species; its sort is unchecked against measurements", "r²SCAN": 1.2, "HSE06": 1.22, "PBEsol": 1.08}, {"member": "ClF3", "note": "2p3/2 of surface Si bonded to 3 Si, and to F of the species", "r²SCAN": 1.2, "HSE06": 1.21, "PBEsol": 1.07}, {"member": "XeF2", "note": "2p3/2 of surface Si bonded to 3 Si, and to F of the species; its sort is unchecked against measurements", "r²SCAN": 1.02, "HSE06": 1.03, "PBEsol": 0.92}], "agreement": {"margin": 0.1, "all methods": {"on_each_member's_sign": {"agree": 7, "disagree": 0}, "on_each_pair's_order": {"agree": 15, "disagree": 0, "too_close_to_tell": 6}}, "HSE06 against r²SCAN": {"on_each_member's_sign": {"agree": 7, "disagree": 0}, "on_each_pair's_order": {"agree": 15, "disagree": 0, "too_close_to_tell": 6}, "mean_difference": 0.01, "mean_absolute_difference_as_percent_of_the_mean_size": 1.2, "mean_absolute_difference_in_changes_between_members_as_percent_of_their_mean_size": 2.5}, "PBEsol against r²SCAN": {"on_each_member's_sign": {"agree": 7, "disagree": 0}, "on_each_pair's_order": {"agree": 15, "disagree": 0, "too_close_to_tell": 6}, "mean_difference": -0.139, "mean_absolute_difference_as_percent_of_the_mean_size": 10.2, "mean_absolute_difference_in_changes_between_members_as_percent_of_their_mean_size": 11.3}}}, {"quantity": "S 2p3/2 binding energy from the clean face's vacuum level, in eV", "methods_and_checks": ["Plane-wave PAW DFT in VASP 6.6.1, as the difference of total energies with and without a core hole, corrected on a surface for the hole's periodic images. Each functional takes the same structure, which r²SCAN+rVV10 in our DFT code relaxed, mostly from a learned potential's proposal. Each element's binding energies are tied to one measured line, so the functionals' agreement on their size shows little, and it's their changes between members that test them. The runs have a frozen core, and on our test molecules r²SCAN's 2p shifts of Al, Si, P and S were on average 6 to 7% larger than all-electron PySCF's, by up to 0.6 eV, and some metals' were off by as large a share or more. A small shift whose initial- and final-state parts nearly cancel can be off by a larger one. A member with unlike atoms of an element gives the sort that its note names. Unless the quantity names an element, that atom can be of another element from one member to the next, as the one that binds comes first. Outside metals each face has its own zero, its vacuum level, so a change of binding energy between faces includes that of their potentials, and spectra wouldn't show it as it stands. Members can differ in their site and coverage, and their own records have the known errors."], "members": [{"member": "SF4", "note": "2p3/2 of S in FS, bonded to F, and to Si of the surface; its own record has a doubt; its sort is unchecked against measurements. Its energy was slow to settle, probably as electrons drifted into a level that the hole pulls down, so every functional's value may include some or all of that transfer.", "r²SCAN": 168.11, "HSE06": 168.21, "PBEsol": 168.02}, {"member": "SF6", "note": "2p3/2 of S in F3S, bonded to 3 F, and to Si of the surface; its own record has a doubt; its sort is unchecked against measurements. Its energy was slow to settle, probably as electrons drifted into a level that the hole pulls down, so every functional's value may include some or all of that transfer.", "r²SCAN": 171.45, "HSE06": 171.77, "PBEsol": 171.23}], "agreement": {"margin": 0.1, "all methods": {"on_each_member's_sign": {"agree": 2, "disagree": 0}, "on_each_pair's_order": {"agree": 1, "disagree": 0}}, "HSE06 against r²SCAN": {"on_each_member's_sign": {"agree": 2, "disagree": 0}, "on_each_pair's_order": {"agree": 1, "disagree": 0}, "mean_difference": 0.21, "mean_absolute_difference_as_percent_of_the_mean_size": 0.1, "mean_absolute_difference_in_changes_between_members_as_percent_of_their_mean_size": 6.6}, "PBEsol against r²SCAN": {"on_each_member's_sign": {"agree": 2, "disagree": 0}, "on_each_pair's_order": {"agree": 1, "disagree": 0}, "mean_difference": -0.155, "mean_absolute_difference_as_percent_of_the_mean_size": 0.1, "mean_absolute_difference_in_changes_between_members_as_percent_of_their_mean_size": 3.9}}}]}